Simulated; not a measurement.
{"formula": "MnPt3Ga", "space_group": "C2/c", "property": "relaxed structure and formation energy", "method": {"name": "r²SCAN", "program": "our DFT code", "known_error": "On magnetic metals in our tests, it missed measured formation enthalpies by 0.08 eV per atom and volumes by 2% on average. Its competing phases and elements may have used any of our builds. Put on one zero, their energies agreed within 0.13 meV per atom in nine of ten, but about one magnetic run in fifty ended in another state."}, "notes": ["A learned potential took the relaxation's first steps, and DFT finished it. No distortion of lower symmetry was looked for, except any that an order of spins or orbitals brings, so the crystal may be unstable against one.", "The values with spin–orbit coupling rest on a further run, with no atom moved and the spins started along c. All the others leave it out. In our tests on six compounds, our DFT code and VASP differed by 0.01 eV per atom on average in the coupling's effect on the formation energy.", "The hull is built from a list of measured and predicted phases of these elements, in the same method. Most of those were relaxed by a learned potential and then loosely by DFT, which in a few left the potential's cell as it was.", "In our tests the cohesive energies of 22 transition metals missed by 0.4 eV per atom on average, and a compound carries its elements' errors in proportion.", "The states at the Fermi level are averaged over about 0.1 eV.", "A label such as Pt1 counts that element's sites, in the structure's order.", "The formation energy is relative to antiferromagnetic δ-Mn (lower in r²SCAN than its usual form), fcc Pt and α-Ga.", "Our list of phases has no other structure of this formula, so none was compared.", "A non-collinear magnetic order, of which none was calculated, may be lower.", "r²SCAN can give a metal moments that are too large, or that the real one lacks, and can choose the wrong order."], "caution": "Some of these results are doubtful; see the notes after them.", "structure": {"cell": {"a": 4.52, "b": 14.922, "c": 4.524, "beta": 102.95}, "sites": [["Mn", "4e", 0, 0.1487, 0.25], ["Pt", "4e", 0, 0.5601, 0.25], ["Pt", "4e", 0, 0.7502, 0.25], ["Pt", "4e", 0, 0.941, 0.25], ["Ga", "4e", 0, 0.3539, 0.25]], "relaxed_in": "r²SCAN", "before_relaxation": {"source": "a calculated one from the Alexandria database", "space_group": "C2/c", "cell": {"a": 4.515, "b": 15.161, "c": 4.52, "beta": 102.22}, "sites": [["Mn", "4e", 0, 0.1487, 0.25], ["Pt", "4e", 0, 0.5599, 0.25], ["Pt", "4e", 0, 0.7499, 0.25], ["Pt", "4e", 0, 0.942, 0.25], ["Ga", "4e", 0, 0.3516, 0.25]]}}, "values": {"formation_energy_eV_per_atom": -0.6, "energy_above_hull_meV_per_atom": 69, "cohesive_energy_eV_per_atom": 5.22, "band_gap_eV": 0.0, "states_at_fermi_level_per_eV_per_atom": 0.35, "unenhanced_sommerfeld_coefficient_mJ_per_K2_per_mol_of_atoms": 0.83, "density_g_per_cm3": 15.86, "volume_Å3_per_atom": 14.87, "magnetic_order": "antiferromagnetic", "kind_of_order_is_decided_in_this_method": true, "net_moment_μB_per_formula_unit": 0.0, "formation_energy_with_spin_orbit_eV_per_atom": -0.567, "band_gap_with_spin_orbit_eV": 0.0, "states_at_fermi_level_with_spin_orbit_per_eV_per_atom": 0.36, "dimensions_of_bonding": 3, "is_polar": false, "nearest_neighbours_Å": {"Pt–Ga": 2.6, "Mn–Pt": 2.62}, "neighbours": {"Mn": "9 Pt (8 at 2.62 to 2.72 and 1 at 3.10 Å) and 3 Ga (2 at 2.82 and 1 at 3.06 Å)", "Pt1": "3 Ga (2 at 2.60 and 1 at 3.08 Å), 2 Mn at 2.62 Å and 7 Pt at 2.82 to 2.89 Å", "Pt2": "4 Mn at 2.72 Å, 4 Ga at 2.74 Å and 4 Pt (2 at 2.82, 1 at 2.84 and 1 at 2.85 Å) [cuboctahedron]", "Pt3": "2 Ga at 2.61 Å, 3 Mn (2 at 2.63 and 1 at 3.10 Å) and 7 Pt at 2.82 to 2.88 Å", "Ga": "9 Pt (8 at 2.60 to 2.74 and 1 at 3.08 Å) and 3 Mn (2 at 2.82 and 1 at 3.06 Å)"}, "lowest_mixture_of_other_formulas": [{"formula": "Mn2Pt5Ga", "space_group": "Pbam", "share_of_atoms": 0.8, "formation_energy_eV_per_atom": -0.659, "structure_is_from": "Alexandria"}, {"formula": "PtGa", "space_group": "P6_3/mmc", "share_of_atoms": 0.2, "formation_energy_eV_per_atom": -0.708, "structure_is_from": "Alexandria"}], "energy_above_that_mixture_meV_per_atom": 69}, "notes_on_the_results": {"notes": ["In its magnetic order, a distortion strains the crystal by up to 0.5% and shifts atoms by up to 0.01 Å, which is averaged out in the structure that is given."]}, "run_times": {"relaxation_and_ground_state": ["The learned potential PET-OMat, first guess at the structure, which DFT may not use (10 atoms): 6 s on 4 vCPUs (Intel Xeon).", "Our DFT code, r²SCAN single point (10 atoms, 60 k-points, spin-polarised): 10 s on 4 vCPUs (AMD EPYC).", "Our DFT code, r²SCAN single point, 14 runs (spin-polarised): from 12 s (10 atoms, 336 k-points, light settings) to 52 s (20 atoms, 315 k-points) on 16 vCPUs (AMD EPYC), summing to 6.8 min.", "Our DFT code, r²SCAN relaxation, 2 runs (spin-polarised, 6 steps): 20 s (10 atoms, 256 k-points) and 67 s (20 atoms, 144 k-points) on 16 vCPUs (AMD EPYC).", "Our DFT code, r²SCAN single point with band energies (20 atoms, 315 k-points, bands at 427 k-points, spin-polarised): 2.3 min on 16 vCPUs (AMD EPYC).", "Our DFT code, r²SCAN single point with density of states (20 atoms, 60 k-points, 480-point k-mesh for the density of states, spin-polarised): 66 s on 16 vCPUs (AMD EPYC).", "Our DFT code, r²SCAN+SOC single point with density of states (20 atoms, 60 k-points, 480-point k-mesh for the density of states): 4.5 min on 16 vCPUs (AMD EPYC).", "Together these used 4.3 vCPU-hours."]}}